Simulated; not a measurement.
{"material": "amorphous Si₅₁C₂₈N₁₅H₆ at 2.191 g/cm³", "nominal_atomic_percent": {"C": 28.0, "H": 6.0, "N": 15.0, "Si": 51.0}, "how_its_cells_were_made": "Learned potentials (NEPs) cooled 6 melts of about 105 atoms (starting temperature 3100 to 3900 K) at 8.4 to 120 K/ps, at the stated density. Of several coolings of each, the amorphous one of lowest energy was annealed by the learned potential PET-MAD. The amorphous ones were 5 from the NEP fitted to PBEsol. VASP, in r²SCAN+rVV10 without spin, then relaxed each glass's atoms at 0 K. Springs hindered gas molecules from forming while it was hot. The density is an input. So fast a quench leaves far more dangling bonds than a real film has, and the composition may really crystallise or unmix.", "remarks": ["Some of these results are doubtful; see the notes after them."], "cell": "Number 1 of 4. One cell's values scatter about the glass's.", "atoms_in_the_cell": {"C": 29, "H": 6, "N": 16, "Si": 53}, "structure": {"method": "A learned potential's quench, last relaxed in r²SCAN+rVV10 by our DFT code.", "cubic_cell_side_angstrom": 11.614, "positions_angstrom": {"C": [[1.28, 5.98, 7.33], [2.22, 4.04, 10.7], [1.83, 1.04, 0.81], [2.3, 1.2, 9.31], [4.37, 2.2, 0.47], [10.7, 8.1, 2.42], [6.48, 9.32, 3.15], [10.55, 1.78, 6.2], [8.8, 2.23, 1.64], [3.44, 8.1, 3.37], [8.34, 6.82, 4.22], [11.24, 3.35, 0.31], [0.33, 3.2, 8.47], [3.43, 4.93, 4.42], [1.03, 10.27, 3.76], [6.86, 0.68, 2.85], [11.52, 1.78, 3.19], [10.1, 4.79, 6.16], [6.21, 3.94, 2.85], [7.73, 6.84, 1.56], [11.29, 7.1, 5.11], [10.86, 5.51, 9.67], [4.02, 10.9, 2.04], [3.44, 2.24, 3.39], [10.44, 4.92, 2.94], [3.18, 3.75, 7.58], [3.93, 5.36, 1.5], [1.95, 1.26, 5.96], [1.04, 3.92, 4.97]], "H": [[8.04, 2.93, 6.77], [9.0, 7.36, 6.89], [9.46, 1.91, 8.76], [10.7, 8.12, 8.86], [5.83, 8.37, 9.31], [4.27, 0.09, 4.99]], "N": [[6.23, 4.56, 11.42], [1.68, 9.09, 1.06], [11.14, 10.88, 1.26], [10.88, 8.23, 11.5], [9.66, 11.22, 3.56], [1.52, 3.86, 1.98], [11.41, 0.17, 8.19], [4.87, 2.62, 5.59], [8.66, 2.85, 4.19], [8.57, 9.99, 1.35], [1.48, 7.58, 9.99], [0.98, 6.13, 1.02], [1.33, 10.38, 10.5], [3.91, 8.98, 10.93], [5.52, 6.59, 3.65], [6.13, 9.23, 0.29]], "Si": [[5.53, 8.08, 10.74], [7.24, 8.82, 1.54], [6.94, 5.89, 3.13], [9.38, 6.68, 2.65], [9.49, 10.09, 4.94], [2.21, 8.91, 10.88], [4.75, 3.55, 4.09], [9.91, 2.91, 3.01], [5.03, 1.0, 10.79], [3.46, 4.64, 9.3], [1.31, 11.27, 8.98], [2.37, 4.75, 6.12], [11.29, 7.38, 10.02], [5.17, 4.03, 1.12], [2.28, 3.73, 3.58], [10.82, 11.48, 6.48], [11.28, 11.48, 2.97], [11.31, 4.89, 7.81], [10.16, 9.38, 1.11], [3.62, 1.45, 5.07], [2.0, 2.3, 7.85], [11.28, 5.16, 4.68], [11.22, 8.73, 4.1], [7.41, 2.46, 2.92], [1.92, 9.42, 7.29], [3.49, 1.17, 1.81], [2.6, 9.53, 2.66], [0.37, 3.98, 10.24], [7.48, 8.64, 4.72], [1.35, 10.98, 5.58], [5.73, 4.05, 9.76], [9.19, 3.05, 5.84], [6.23, 1.95, 8.95], [4.98, 3.18, 7.28], [1.03, 10.95, 0.46], [2.64, 2.07, 10.93], [7.14, 6.09, 11.48], [5.18, 8.23, 3.87], [0.7, 2.3, 1.54], [9.43, 6.52, 5.73], [10.78, 1.83, 8.07], [8.48, 11.59, 2.3], [0.4, 7.74, 1.16], [9.37, 3.33, 0.26], [2.4, 5.0, 0.73], [0.72, 7.52, 6.53], [5.71, 10.97, 2.91], [0.02, 4.78, 1.57], [2.38, 6.79, 8.68], [4.72, 10.29, 0.25], [8.97, 4.96, 10.26], [0.46, 2.15, 5.12], [3.88, 6.25, 3.14]]}}, "density": {"method": "It's an input.", "g_per_cm3": 2.19}, "pressure": {"method": "The static pressure at that density, in r²SCAN+rVV10 by our DFT code.", "known_error": "It was within 1.5 GPa of VASP's in 19 films. It depends on the quench, and isn't a prediction of a deposited film's stress.", "gpa": -8.9}, "thermal_conductivity": {"method": "Calculated by the harmonic theory of Allen and Feldman, in r²SCAN+rVV10 without spin, by our plane-wave PAW DFT code. That relaxed the cell's atoms again at its volume, to 0.003 eV/Å, and found its force constants by perturbation theory, at 500 eV and the k-point (¼, ¼, ¼). They were interpolated to 4×4×4 wavevectors. The long-ranged forces of the Born charges are left out in this cell, where the filled and empty levels at that k-point, which may be a defect's, lie within 0.5 eV, and the levels there are smeared by 0.05 eV. A mode's diffusivity sums its couplings to the others by the heat flux, and we gave that sum's delta function a Gaussian's standard deviation of 1.5 meV, which is four spacings of the lower half of the modes. The modes have Bose–Einstein statistics, and the structure is frozen at every temperature. Anharmonicity, the long free paths of sound waves, any electrons' heat and a film's interfaces are left out.", "known_error": "It failed its check, and can read far too low. For 17 films of silicon nitride, silicon and carbon at room temperature, it gave a median 0.7 of the measured value, and 0.4 to 1.0 for eight in ten. It told them apart no better than one constant does. Hydrogenated silicon came out at a third of the measured value, and a bulk diamond-like carbon at under a tenth. Three carbon films read 0.8 to 1.5 at room temperature, and 0.4 to 0.9 at 100 K.", "cautions": ["Some of these results are doubtful; see the notes after them."], "at_300_k_w_per_m_k": 0.783, "along_x_y_and_z_at_300_k_w_per_m_k": [0.759, 0.902, 0.689], "by_temperature_w_per_m_k": {"100 K": 0.346, "150 K": 0.521, "200 K": 0.642, "250 K": 0.725, "300 K": 0.783, "400 K": 0.855, "500 K": 0.894, "600 K": 0.918}, "notes_on_the_results": {"cautions": ["In this cell, halving or doubling the Gaussian changes the value at 100 K by 16%."]}}, "notes_on_the_results": {"remarks": ["1 of the 6 melts ended with crystallites or stacked layers, and is left out.", "At this density 1 of the 6 melts ended with a large hole, or with no network that runs through the cell in all three directions, and is left out.", "The cells that count have small voids, as 3% of their volume lies over 2.5 Å from any atom."]}, "run_times": ["r²SCAN+rVV10 relaxation, perturbation theory and Allen–Feldman sums in our DFT code (104 atoms): 587 s on 16 vCPUs (AMD EPYC)."]}